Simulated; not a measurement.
{"formula": "BaSi4O9", "space_group": "P-6c2", "property": "dielectric response", "method": {"name": "r²SCAN perturbation theory, at 0 K", "program": "dft", "known_error": "In our tests against measurements, in r²SCAN, electronic permittivities of main-group and closed-shell compounds were typically 4% too high (65 crystals), and static ones under 20 were 4% off (85, mostly measured at room temperature)."}, "notes": ["The indices and the reflectance, at normal incidence, hold well below the gap and above the vibrations, and the polarisability is by Clausius and Mossotti's relation. A single permittivity is a mean over directions, and the single index and the reflectance follow from the mean electronic permittivity. The principal indices are listed lowest first, and the birefringence is their spread.", "Tensors have x along a and y in the plane of a and b, and a Born tensor is that of the atom at its site's listed position, with a row for each direction of the field. An element's sites are numbered in the structure's order.", "The listed frequencies are harmonic, at Γ and transverse, with each degenerate set given once. Stability away from Γ wasn't calculated.", "The static permittivity is for a cell that keeps its shape, so it leaves out any part from a piezoelectric strain.", "The remaining notes are on the crystal's structure and ground state.", "The gap in r²SCAN is typically 20 to 30% too narrow, by our tests."], "values": {"static_permittivity": 7.86, "electronic_permittivity": 2.75, "ionic_permittivity": 5.11, "refractive_index": 1.66, "principal_refractive_indices": [1.643, 1.668, 1.668], "birefringence": 0.025, "reflectance_below_the_gap": 0.061, "electronic_polarisability_Å3_per_formula_unit": 15.2, "static_permittivity_tensor": [[7.64, 0, 0], [0, 7.64, 0], [0, 0, 8.31]], "electronic_permittivity_tensor": [[2.78, 0, 0], [0, 2.78, 0], [0, 0, 2.7]], "born_charges_e": [{"site": "Ba", "mean": 2.73, "tensor": [[2.93, 0, 0], [0, 2.93, 0], [0, 0, 2.32]]}, {"site": "Si1", "mean": 4.05, "tensor": [[3.87, 0, 0], [0, 3.87, 0], [0, 0, 4.43]]}, {"site": "Si2", "mean": 3.25, "tensor": [[3.1, 0.06, 0], [0.1, 3.56, 0], [0, 0, 3.11]]}, {"site": "O1", "mean": -1.78, "tensor": [[-1.55, 0.32, 0], [0.36, -2.66, 0], [0, 0, -1.12]]}, {"site": "O2", "mean": -1.87, "tensor": [[-1.65, -0.19, 0.57], [-0.23, -1.84, 0.23], [0.56, 0.19, -2.12]]}], "infrared_active_frequencies_cm-1": [78, 121, 172, 173, 278, 303, 387, 401, 416, 462, 490, 497, 568, 646, 747, 763, 939, 991, 998, 1021, 1033], "permittivity_that_each_adds": [1.01, 1.54, 0.02, 0.0, 0.0, 0.04, 0.34, 0.02, 0.38, 0.1, 0.23, 0.26, 0.28, 0.02, 0.05, 0.28, 0.13, 0.14, 0.24, 0.01, 0.04], "other_optical_frequencies_cm-1": [84, 86, 110, 208, 222, 225, 238, 256, 296, 306, 346, 367, 392, 436, 457, 464, 477, 519, 564, 571, 580, 583, 627, 635, 647, 716, 960, 963, 980, 1043, 1045, 1097, 1177], "highest_polar_longitudinal_frequency_cm-1": 1139}, "structure": {"cell": {"a": 6.511, "c": 9.376}, "sites": [["Ba", "2a", 0, 0, 0], ["Si", "2c", "1/3", "2/3", 0], ["Si", "6k", 0.4544, 0.0328, 0.25], ["O", "6k", 0.4024, 0.2567, 0.25], ["O", "12l", 0.1103, 0.4395, 0.107]], "relaxed_in": "r²SCAN", "starting_structure": "a calculated one from the Materials Project"}, "ground_state": {"method": "r²SCAN", "program": "dft", "energy_above_hull_meV_per_atom": 9, "magnetic_order": "none"}, "notes_on_the_results": {"notes": ["Of the 5.11 that the ions add to the mean permittivity, 1.54 comes from the vibration at 121 cm⁻¹ (kinetic energy 65% Ba, 21% O and 15% Si) and 1.01 from that at 78 cm⁻¹ (65% Ba, 21% O and 14% Si). The polar vibrations' mean frequency, weighted by what each adds and taken over inverse squares, is 134 cm⁻¹.", "The lowest optical vibration's kinetic energy is 65% Ba, 21% O and 14% Si, and the highest one's 66% O and 34% Si."]}, "run_times": {"this_property": ["r²SCAN DFPT Γ-point phonons, permittivity and Born charges with their ground state (28 atoms, 48 k-points): 9.0 min on 16 vCPUs (Intel Xeon)."]}}